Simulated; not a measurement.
{"formula": "EuS", "space_group": "Fm-3m", "property": "relaxed structure and ground state", "method": {"name": "LDA", "program": "dft", "in_general": "The crystal is relaxed with density functional theory in a plane-wave PAW code, using LDA, the local density approximation, with spin. DFT starts from a learned potential's guess (PET-MAD or PET-OMat) where that lies near the starting structure, and from the starting structure too where the guess goes far. A few collinear magnetic orders are tried wherever a moment survives, and the relaxation keeps the starting symmetry unless such an order lowers it. All this is at 0 K, for perfectly ordered crystals, without zero-point energy, spin–orbit coupling, a Hubbard U or long-range dispersion forces.", "caveats": ["The ground state's runs didn't search the filling of the open d or f shell, so a state of lower energy, perhaps with a gap, may have been missed.", "Its PAW files were made for PBE, and in tests two programs' LDA formation energies typically differed by 0.01 eV per atom, and by 0.02 in oxides."]}, "notes": ["Eu's 4f electrons are in the valence. Functionals often place such levels poorly, and we haven't tested LDA on them."], "structure": {"cell": {"a": 5.654}, "sites": [["Eu", "4a", 0, 0, 0], ["S", "4b", 0.5, 0.5, 0.5]], "relaxed_in": "LDA", "starting_structure": "a measured one from the Crystallography Open Database", "before_relaxation": {"space_group": "Fm-3m", "cell": {"a": 5.969}, "sites": [["Eu", "4a", 0, 0, 0], ["S", "4b", 0.5, 0.5, 0.5]]}}, "values": {"volume_Å3_per_atom": 22.59, "density_g_per_cm3": 6.76, "formation_energy_eV_per_atom": -2.334, "band_gap_eV": 0.0, "magnetic_order": "ferromagnetic", "net_spin_moment_μB_per_formula_unit": 6.88, "largest_atomic_spin_moment_μB": 6.62}, "measured": ["Measured at an unlisted temperature: a = 5.969 Å (Nowacki, Zeitschrift für Kristallographie, 1938; COD 8104348). Cells that old were often given in kX units, and so may be 0.2% too short. The relaxed volume is 15.0% smaller."], "notes_on_the_results": {"notes": ["Relaxed EuS: space group Fm-3m, 2 atoms in the primitive cell, 22.59 Å³ per atom, 6.76 g/cm³", "Neighbours: Eu has 6 S at 2.83 Å [EuS₆ octahedron]. S has 6 Eu at 2.83 Å. The shortest Eu–Eu distance is 4.00 Å.", "Formation energy: −2.334 eV per atom, from bcc Eu (space group Im-3m, antiferromagnetic in LDA) and orthorhombic S₈ (space group Fddd).", "Magnetism: ferromagnetic, with a net moment of 6.88 μB per formula unit (μ₀M = 1.774 T). The pairs that S bridges at over 140° are Eu–S–Eu at 5.65 Å (180°). The moments within atomic spheres, whose radii are about 0.4 of each atom's shortest bond and so grow with it, are Eu 6.62, S −0.05 μB.", "This is the lowest state found from five collinear starts. On the structure relaxed from parallel spins, rougher runs with fewer k-points give the states these energies in meV per Eu, by the share of Eu–Eu pairs that are opposed: parallel, 0; 1/3 at 4.00 Å and 1/3 at 5.66 Å, +11.3; 2/3 at 4.00 Å and none at 5.66 Å, +17.9; half at 4.00 Å and all at 5.66 Å, +28. With each relaxed and with the full k-points, the best other state of short period lies 16.9 meV per Eu higher. An order that turns over less often, as with two layers up and two down, or unevenly, as with one spin in four, lies closer to parallel spins, at +10.2 meV per Eu with the full k-points, but isn't counted as the best other state. The list leaves out further states, from +29 up.", "Band gap (LDA): none, so it is a metal. The density of states at the Fermi level, averaged over about 0.1 eV, is 0.66 per eV per atom. Its spin polarisation is 77%, in favour of the majority spin."]}, "run_times": {"this_calculation": ["LDA single point, 7 runs (spin-polarised): from 3 s (2 atoms, 6×6×6 k-mesh) to 49 s (8 atoms, 432 k-points, light settings) on 4 vCPUs (Intel Xeon), summing to 2.8 min.", "LDA single point (8 atoms, 1,728 k-points, spin-polarised): 31 s on 16 vCPUs (Intel Xeon).", "LDA relaxation, 4 runs (spin-polarised): from 17 s (4 atoms, 400 k-points, 4 steps) to 58 s (2 atoms, 6,912 k-points, 4 steps) on 4 vCPUs (Intel Xeon), summing to 2.8 min.", "LDA relaxation, 2 runs (spin-polarised): 47 s (4 atoms, 3,456 k-points, 4 steps) and 70 s (8 atoms, 1,728 k-points, 5 steps) on 16 vCPUs (Intel Xeon).", "LDA single point with band energies (2 atoms, 6,912 k-points, bands at 177 k-points, spin-polarised): 36 s on 4 vCPUs (Intel Xeon).", "Together these used 64 vCPU-minutes."]}}